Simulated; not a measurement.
{"formula": "Y3PtSi3", "space_group": "C2/m", "property": "optical response and colour of a metal", "method": {"name": "r²SCAN", "program": "dft", "known_error": "In our tests on 21 metals, its reflectance near 633 nm missed the measured one by 4 percentage points in the median, but by 19 to 28 in copper, TiN and AuAl₂, and in an earlier test by 38 in VN."}, "notes": ["The spectrum is that of independent particles, without local fields or spin–orbit coupling. The free electrons' damping isn't calculated, but taken as 0.1 eV. The transitions between bands are smeared by 0.1 eV, and their lifetimes, which would smooth peaks and dips, are left out.", "A reflectance is a flat surface's at normal incidence, and the colour is that of its mirror reflection in daylight. They and ε are means over polarisations. The film is free-standing and has that mean ε, and the sunlight is AM1.5G. The sphere is far smaller than the wavelength, and a value for a range is a mean over photon energy. The dip is the lowest clear local minimum from 390 to 750 nm, and its place is only rough.", "The lowest plasmon is taken as the first energy at which ε₁ rises through zero with an ε₂ under 2, or under 5 if that zero is sharp. The strongest peak of energy loss can lie far higher. Over 8 eV ε₁ often grazes zero, so the plasmon can be many eV wide, and another zero could have counted. Its energy hasn't been tested against measurement."], "values": {"unscreened_plasma_energy_of_free_electrons_eV": 2.44, "least_unscreened_plasma_energy_over_polarisations_eV": 2.17, "polarisation_of_plasmon_and_onset": "in the direction in which the crystal conducts best", "lowest_plasmon_eV": 15.34, "interband_onset_eV": null, "reflectance_percent": {"450 nm": 43, "550 nm": 43, "633 nm": 42, "650 nm": 42}, "permittivity_at_633_nm": {"ε1": 6.6, "ε2": 14}, "dip_in_reflectance": {"wavelength_nm": 740, "reflectance_percent": 42}, "interband_ε2": {"0.5 eV": 43, "0.75 eV": 42, "1 eV": 25, "1.25 eV": 16, "1.5 eV": 14, "2 eV": 14, "3 eV": 14, "5 eV": 9.1}, "colour_CIELAB": {"L*": 71, "a*": 0, "b*": -1, "C*": 1}, "sunlight_absorbed_by_an_opaque_piece_percent": 52, "daylight_through_a_10_nm_film_percent": 31, "width_of_hyperbolic_range_eV": 0.0, "absorption_of_a_small_sphere_in_water_um2_per_um3": {"400 to 700 nm": 14, "700 to 1350 nm": 7.4}, "mean_interband_ε2_from_800_to_2500_nm": 27}, "structure": {"cell": {"a": 10.434, "b": 4.269, "c": 13.742, "beta": 110.61}, "sites": [["Y", "4i", 0.0335, 0, 0.3775], ["Y", "4i", 0.1034, 0, 0.924], ["Y", "4i", 0.2464, 0, 0.2254], ["Pt", "4i", 0.2468, 0, 0.6079], ["Si", "4i", 0.3686, 0, 0.4602], ["Si", "4i", 0.3883, 0, 0.9253], ["Si", "4i", 0.4593, 0, 0.7707]], "relaxed_in": "r²SCAN", "starting_structure": "a calculated one from the Alexandria database"}, "ground_state": {"method": "r²SCAN", "program": "dft", "energy_above_hull_meV_per_atom": 9, "magnetic_order": "none"}, "notes_on_the_results": {"notes": ["The free electrons' plasma energy is 2.44 eV (2.7 along a, 2.4 along b and 2.2 perpendicular to the ab plane). The plasmon is given for light polarised in the direction in which the crystal conducts best. That polarisation's ε₁ first rises through zero at 0.54 eV, but with an ε₂ of 41 that is too damped to count as a plasmon. The lowest zero that is sharp, or has little loss, is the plasmon at 15.34 eV.", "For light polarised in the direction in which the crystal conducts best, the ε₂ of the transitions between bands is already over 1 at 0.3 eV, the lowest energy that is looked at, so no onset is given. A clear window, in which it stays under 1 just above the plasmon, is looked for only where the plasmon lies under 5 eV.", "At 633 nm, depending on the polarisation, the reflectance runs from 41 to 45%, a contrast of 4 points.", "The absorption of a small sphere of it in water has no strong, clear peak between 0.5 and 5 eV, but rises to 50 μm² per μm³ by 5 eV. The sphere's plasmon needs ε₁ near −3.5 and a small ε₂.", "From 0.49 eV to 1.42 eV, ε₁ is negative for one polarisation and positive for another, and that is the widest of several such stretches. But to count as hyperbolic it has to be larger in size than ε₂ in both, and no such range is 0.05 eV wide. Within that stretch it comes nearest at 1.16 eV, where ε is −13 + 16i nearly perpendicular to the ab plane and 6.8 + 18i along b."]}, "run_times": {"this_property": ["r²SCAN single point with independent-particle optics (14 atoms, 240 k-points, 120-point k-mesh for the optics, 186 bands, k·p interpolation between the k-points): 64 s on 16 vCPUs (AMD EPYC)."]}}